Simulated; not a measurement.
{"material": "P6₃/m Ti₃Se₄(11-20) on Pnma IrGe(101)", "family": "joints between two conductors", "design": {"substrate": "IrGe", "film": "Ti3Se4", "fit": 1}, "method": "One abrupt interface between two stoichiometric slabs in vacuum, at 0 K, with the film strained to the substrate. Indices are on the axes of each space group's standard setting. Each crystal was relaxed beforehand in r²SCAN+rVV10 in VASP. The learned potential PET-MAD ranked its faces and endings, and with D3 chose the arrangement, and but for magnetic metals and some other magnets set the film's thinning and inner displacements and each slab's far face, which DFT holds as they are. r²SCAN+rVV10 in our DFT code (PAW, 480 eV, dipole correction) relaxed up to 6 Å on each side of the interface, and the same atoms of each slab alone, for up to three pairs of endings. The values are those of the pair with the highest work of separation less the cost of its two cuts, which is the potential's less what the bare slabs gain in DFT.", "check_against_measurements": {"summary": "The works were compared with published values for 30 pairs. The 6 pairs of solid elements, whose values rest on estimated surface energies, were 0.27 J/m² off (root mean square), but the 24 of a metal on a carbide, nitride or boride, mostly measured as liquid drops and then raised by 28% (the median by which the solid metals' calculated surface energies exceed their liquids' measured surface tensions), were 1.3 J/m² too high on average, and their differences hardly beat predicting none (1.15 against 1.26 J/m²). The work functions of 41 faces, nearly all of elements, were 0.31 eV off, and 0.11 eV too low on average. Works between other compounds, and the distance, are unchecked. About a fifth of the library was added after this comparison: most of its magnets, ordered alloys and semimetals, every crystal of over 24 atoms, and those with Pr, Nd or a noble gas.", "properties": {"work of separation": {"bar": "missed, with an error in a change of 1.18 J/m², against a bar of 0.45 and 1.44 for predicting no change", "least_change_taken_as_resolved": "1.45 J/m²"}, "contact potential": {"bar": "missed, with an error in a change of 0.41 eV, against a bar of 0.30 and 0.82 for predicting no change", "least_change_taken_as_resolved": "0.45 eV"}}}, "warnings": ["Nothing tests how far the two crystals would react in time, or whether this interface could be grown. Other faces, endings or oxygen contents can give very different values."], "substrate": {"formula": "IrGe", "space_group": "Pnma", "lattice_lengths_A": [5.56, 3.551, 6.255], "face": "(101)", "cells_in_the_ending": 1, "outer_planes_before_relaxing": "Ge, Ir₂Ge at 0.7 Å, Ir₂Ge at 2.5 Å", "on_the_relaxed_bare_face": "each element's outermost atom lies at a depth of 0.0 Å for Ge and 0.6 Å for Ir", "bare_work_function_eV": 5.04}, "film": {"formula": "Ti3Se4", "space_group": "P6_3/m", "lattice_lengths_A": [9.857, 9.857, 3.568], "face": "(11-20)", "cells_in_the_ending": 1, "outer_planes_before_relaxing": "Se, Ti at 0.8 Å, TiSe at 1.2 Å, TiSe₂ at 1.9 Å (the cut goes through a plane of Se₂, and leaves it partly filled, with Se)", "on_the_relaxed_bare_face": "each element's outermost atom lies at a depth of 0.0 Å for Se and 1.1 Å for Ti", "note": "The lattice lengths are the unstrained crystal's, and the bare levels the strained film's.", "bare_work_function_eV": 4.52}, "fit": "1 cell of Ti₃Se₄(11-20) on 2 of IrGe(101), with [0001] along [010], in 59.4 Å² and 90 atoms; the film is strained by −0.5% and −2.0% in the plane and +0.8% along its normal", "values": {"work_of_separation_J_per_m2": 1.32, "shortest_distance_across_A": 2.38, "contact_potential_eV": -0.51}, "standard_errors": {}, "definitions": {"work_of_separation_J_per_m2": "The energy to part the interface into two relaxed slabs, with the film still strained.", "shortest_distance_across_A": "The shortest distance between an atom of the substrate and one of the film.", "contact_potential_eV": "The film's work function less the substrate's, on the bare faces that join."}, "search": ["the learned potential PET-MAD, with D3's dispersion, relaxed 32 placings, and has a work of separation of 1.34 J/m² for this one", "IrGe ends, before relaxing and in one cell of its face, in Ge, Ir₂Ge at 0.7 Å, Ir₂Ge at 2.5 Å", "Ti₃Se₄ ends, before relaxing and in one cell of its face, in Se, Ti at 0.8 Å, TiSe at 1.2 Å, TiSe₂ at 1.9 Å (the cut goes through a plane of Se₂, and leaves it partly filled, with Se)"], "other_endings": [], "bonding": "shortest distance across 2.38 Å (Ti–Ir, the film's atom first); contacts within 1.17 times their covalent radii and 0.7 Å of both atoms' shortest: Ti–Ir 6.7 per nm² at 2.38–3.13 Å, Se–Ir 3.4 per nm² at 2.45–2.58 Å, Ti–Ge 6.7 per nm² at 2.56–3.07 Å", "structure": {"cell_A": [[3.551, 0.0, 0.0], [0.0, 16.737, 0.0], [0.0, 0.0, 40.32]], "symbols": "Ge Ge Ir Ir Ir Ir Ge Ge Ge Ge Ir Ir Ir Ir Ge Ge Ge Ge Ir Ir Ir Ir Ge Ge Ge Ge Ir Ir Ir Ir Ge Ge Ge Ge Ir Ir Ir Ir Ge Ge Ge Ge Ir Ir Ir Ir Ge Ge Se Ti Ti Se Se Ti Se Se Ti Se Se Ti Ti Se Se Ti Ti Se Se Ti Se Se Ti Se Se Ti Ti Se Se Ti Ti Se Se Ti Se Se Ti Se Se Ti Ti Se", "substrate_atoms": 48, "positions_from_the_learned_potential_A": [[0.88, 4.12, 6.62], [0.88, 0.56, 7.15], [2.65, 2.37, 7.32], [0.89, 6.48, 7.47], [2.66, 8.37, 8.96], [0.89, 4.11, 9.07], [2.66, 5.87, 9.06], [2.66, 2.38, 9.76], [0.88, 0.28, 10.69], [0.89, 5.19, 11.34], [2.66, 6.91, 11.42], [0.89, 2.7, 11.47], [2.66, 4.66, 13.12], [0.89, 0.46, 13.21], [2.66, 2.18, 13.29], [2.67, 7.08, 13.83], [0.89, 4.96, 14.81], [0.89, 1.52, 15.53], [2.66, 3.31, 15.6], [0.89, 7.44, 15.51], [2.66, 0.85, 17.1], [0.89, 5.09, 17.36], [2.67, 6.75, 17.02], [2.68, 3.1, 18.01], [0.88, 12.49, 6.62], [0.88, 8.93, 7.15], [2.65, 10.73, 7.32], [0.89, 14.84, 7.47], [2.66, 16.74, 8.96], [0.89, 12.48, 9.07], [2.66, 14.24, 9.06], [2.66, 10.75, 9.76], [0.88, 8.65, 10.69], [0.89, 13.56, 11.34], [2.66, 15.28, 11.42], [0.89, 11.07, 11.47], [2.66, 13.04, 13.21], [0.89, 8.88, 13.18], [2.66, 10.59, 13.31], [2.67, 15.44, 13.91], [0.89, 13.33, 14.95], [0.89, 9.96, 15.5], [2.66, 11.65, 15.76], [0.89, 15.73, 15.65], [2.67, 9.18, 17.19], [0.89, 13.45, 17.53], [2.67, 15.19, 17.34], [2.67, 11.59, 18.23], [2.68, 3.35, 33.7], [0.9, 1.79, 32.61], [0.9, 4.58, 32.15], [2.67, 12.31, 32.32], [2.68, 16.7, 32.71], [2.68, 14.57, 31.41], [2.67, 6.32, 31.6], [0.9, 2.82, 30.36], [0.9, 12.17, 30.5], [0.9, 9.45, 30.38], [0.9, 14.67, 29.73], [2.67, 4.57, 29.72], [2.68, 7.91, 29.4], [0.9, 6.15, 28.63], [2.67, 11.81, 28.63], [0.9, 10.03, 27.88], [0.9, 13.3, 27.5], [2.67, 3.49, 27.37], [2.68, 8.54, 26.88], [2.68, 5.94, 26.72], [2.67, 14.86, 26.61], [0.9, 11.47, 25.67], [0.9, 3.65, 25.55], [0.9, 1.05, 25.39], [0.9, 6.11, 24.9], [2.67, 13.04, 24.78], [2.68, 16.28, 24.37], [0.9, 14.55, 23.6], [2.67, 3.39, 23.71], [0.9, 1.69, 22.93], [0.9, 4.91, 22.64], [2.67, 11.99, 22.22], [2.68, 0.25, 21.88], [2.67, 14.41, 21.67], [2.68, 6.51, 21.95], [0.9, 3.21, 20.79], [0.9, 11.98, 20.35], [0.9, 9.49, 20.98], [0.9, 14.47, 19.88], [2.67, 4.85, 19.9], [2.67, 8.59, 19.49], [0.9, 6.57, 19.3]], "relaxed_positions_A": [[0.88, 4.12, 6.62], [0.88, 0.56, 7.15], [2.65, 2.37, 7.32], [0.89, 6.48, 7.47], [2.66, 8.37, 8.96], [0.89, 4.11, 9.07], [2.66, 5.87, 9.06], [2.66, 2.38, 9.76], [0.88, 0.28, 10.69], [0.89, 5.19, 11.34], [2.66, 6.91, 11.42], [0.89, 2.7, 11.47], [2.66, 4.65, 13.11], [0.89, 0.43, 13.22], [2.66, 2.17, 13.27], [2.67, 7.08, 13.84], [0.89, 4.92, 14.79], [0.89, 1.5, 15.51], [2.67, 3.28, 15.58], [0.89, 7.43, 15.53], [2.67, 0.84, 17.08], [0.89, 5.05, 17.36], [2.67, 6.73, 17.02], [2.67, 3.09, 17.99], [0.88, 12.49, 6.62], [0.88, 8.93, 7.15], [2.65, 10.73, 7.32], [0.89, 14.84, 7.47], [2.66, 16.74, 8.96], [0.89, 12.48, 9.07], [2.66, 14.24, 9.06], [2.66, 10.75, 9.76], [0.88, 8.65, 10.69], [0.89, 13.56, 11.34], [2.66, 15.28, 11.42], [0.89, 11.07, 11.47], [2.66, 13.02, 13.2], [0.89, 8.87, 13.18], [2.66, 10.58, 13.29], [2.67, 15.43, 13.9], [0.89, 13.31, 14.92], [0.89, 9.93, 15.5], [2.67, 11.61, 15.74], [0.89, 15.68, 15.67], [2.67, 9.18, 17.23], [0.89, 13.37, 17.55], [2.67, 15.15, 17.34], [2.67, 11.57, 18.2], [2.67, 3.31, 33.75], [0.9, 1.74, 32.66], [0.89, 4.53, 32.2], [2.67, 12.27, 32.38], [2.68, 16.65, 32.76], [2.67, 14.52, 31.47], [2.67, 6.28, 31.66], [0.89, 2.77, 30.41], [0.89, 12.12, 30.56], [0.89, 9.4, 30.43], [0.9, 14.62, 29.79], [2.67, 4.52, 29.78], [2.67, 7.86, 29.45], [0.89, 6.1, 28.68], [2.67, 11.76, 28.69], [0.9, 9.98, 27.93], [0.89, 13.25, 27.55], [2.67, 3.44, 27.43], [2.67, 8.5, 26.94], [2.67, 5.89, 26.77], [2.67, 14.81, 26.66], [0.89, 11.42, 25.73], [0.89, 3.6, 25.61], [0.9, 1.0, 25.45], [0.89, 6.06, 24.96], [2.67, 12.99, 24.84], [2.67, 16.22, 24.41], [0.89, 14.49, 23.65], [2.67, 3.35, 23.76], [0.89, 1.66, 23.0], [0.89, 4.87, 22.68], [2.67, 11.95, 22.18], [2.67, 0.22, 21.94], [2.67, 14.38, 21.69], [2.67, 6.46, 21.98], [0.89, 3.19, 20.82], [0.89, 11.86, 20.28], [0.89, 9.41, 21.03], [0.89, 14.41, 19.9], [2.67, 4.81, 19.89], [2.67, 8.52, 19.52], [0.89, 6.53, 19.3]], "largest_force_eV_per_A": 0.044}, "run_times": ["structure search with the learned potential PET-MAD and D3 (90 atoms): 155 s on 16 vCPUs (Intel Xeon).", "r²SCAN+rVV10 relaxation of a slab in our DFT code, 3 runs (42 to 90 atoms): 110 to 319 s each on 16 vCPUs (AMD EPYC).", "r²SCAN+rVV10 single point of a slab in our DFT code, 3 runs (42 to 90 atoms): 59 to 161 s each on 16 vCPUs (AMD EPYC)."]}